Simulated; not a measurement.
{"formula": "CaGdAgF6", "space_group": "P-6", "property": "altermagnetism and spin splitting", "method": {"name": "r²SCAN", "program": "dft", "known_error": "Its classing of a given order agreed with a second analysis for all 137 antiferromagnets in our tests, so it is as sure as the calculated order and structure."}, "notes": ["These values belong to the calculated collinear order, which may well not be the real one, and another order would have others.", "The remaining notes are on the crystal's structure and ground state.", "The gap of a halide in r²SCAN is typically 25 to 35% too narrow, by our tests.", "r²SCAN can choose the wrong magnetic order, or give one to a crystal that really has none."], "caution": "The crystal's structure or ground state is in some doubt; see the notes after the results.", "structure": {"cell": {"a": 6.147, "c": 3.54}, "sites": [["Ag", "1a", 0, 0, 0], ["Ca", "1d", "1/3", "2/3", 0.5], ["Gd", "1e", "2/3", "1/3", 0], ["F", "3j", 0.0778, 0.4106, 0], ["F", "3k", 0.3941, 0.2976, 0.5]], "relaxed_in": "r²SCAN", "starting_structure": "a calculated one, made by putting other elements into a structure from the Materials Project or the Crystallography Open Database and relaxing it with the learned potential PET-OMat"}, "values": {"is_altermagnet": false, "largest_spin_moment_within_a_sphere_μB": 6.88}, "ground_state": {"method": "r²SCAN", "program": "dft", "energy_above_hull_meV_per_atom": 0, "magnetic_order": "antiferromagnetic", "kind_of_order_is_decided_in_this_method": false}, "notes_on_the_results": {"notes": ["In the calculated order, spins are opposed in all of the Gd–Gd pairs at 3.54 Å. The real crystal's pattern can be another.", "It isn't an altermagnet, since a translation takes one spin's atoms to the other's, which makes the two spins' bands the same at every k-point. None of the orders that were searched is one.", "The remaining notes are on the crystal's structure and ground state.", "The crystal's relaxation moved far from the starting structure.", "The crystal's relaxation began in space group P3 with 9 atoms in the primitive cell, and ended within 0.03 Å of the higher symmetry of space group P-6.", "The magnetic order is undecided, since the lowest states are too close to rank with confidence."]}}